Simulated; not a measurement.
{"formula": "C10H9N3O3", "space_group": "P-1", "property": "spin–orbit splittings at the band edges", "method": {"name": "r²SCAN with spin–orbit coupling", "program": "dft", "known_error": "In our tests on 11 semiconductors with no atom heavier than tellurium, r²SCAN's split-off energies were typically 5% under the measured ones (in Carrier and Wei, arXiv:cond-mat/0403409), while its gaps are usually too narrow, and its spin splittings have had only one test against measurement (Sakano et al., arXiv:1205.3005)."}, "notes": ["The bands, and so the gap, were made self-consistent with spin–orbit coupling, with no atom moved.", "The crystal has an inversion, which with time reversal keeps every level twofold, so no band's spins are split.", "Coordinates of k are in the reciprocal axes of the conventional cell.", "The remaining notes are on the crystal's structure and ground state.", "In a crystal of molecules, the gap in r²SCAN+rVV10 was typically 35 to 45% narrower than by G₀W₀ in our tests."], "structure": {"cell": {"a": 5.383, "b": 6.499, "c": 13.021, "alpha": 90.7, "beta": 84.45, "gamma": 76.42}, "sites": [["C", "2i", 0.0063, 0.242, 0.4227], ["C", "2i", 0.0133, 0.4372, 0.3674], ["C", "2i", 0.0348, 0.7967, 0.2581], ["C", "2i", 0.166, 0.2039, 0.0984], ["C", "2i", 0.192, 0.2115, 0.6823], ["C", "2i", 0.2015, 0.3922, 0.6282], ["C", "2i", 0.2408, 0.4504, 0.3097], ["C", "2i", 0.2518, 0.6293, 0.2548], ["C", "2i", 0.256, 0.0143, 0.1425], ["C", "2i", 0.3062, 0.3276, 0.0286], ["H", "2i", 0.2032, 0.8967, 0.4881], ["H", "2i", 0.2074, 0.4617, 0.9], ["H", "2i", 0.2582, 0.493, 0.0569], ["H", "2i", 0.3577, 0.0786, 0.6782], ["H", "2i", 0.3763, 0.4005, 0.5815], ["H", "2i", 0.4087, 0.3195, 0.3073], ["H", "2i", 0.4283, 0.637, 0.2093], ["H", "2i", 0.4461, 0.9105, 0.1377], ["H", "2i", 0.5129, 0.2642, 0.0313], ["O", "2i", 0.1984, 0.0932, 0.4211], ["O", "2i", 0.2169, 0.7613, 0.5278], ["O", "2i", 0.2393, 0.3165, 0.9258], ["N", "2i", 0.048, 0.9757, 0.1993], ["N", "2i", 0.0892, 0.7295, 0.8696], ["N", "2i", 0.162, 0.8662, 0.8087]], "relaxed_in": "r²SCAN+rVV10", "starting_structure": "a measured one from the Crystallography Open Database"}, "values": {"r²SCAN_gap_without_the_coupling_eV": 3.28, "r²SCAN_gap_with_the_coupling_eV": 3.28, "valence_top_at": "near k = (−0.13, 0.21, 0.08)", "conduction_bottom_at": "zone-boundary point k = (0.5, 0, 0.5)", "valence_spin_splitting_meV": 0, "valence_spin_splitting_coefficient_α_eV_Å": 0, "conduction_spin_splitting_meV": 0, "conduction_spin_splitting_coefficient_α_eV_Å": 0}, "ground_state": {"method": "r²SCAN+rVV10", "program": "dft", "energy_above_hull_meV_per_atom": 261, "magnetic_order": "none"}, "notes_on_the_results": {"notes": ["Without the coupling, neither edge is a threefold level that lies clear of the other bands, so no split-off energy is given."]}, "run_times": {"this_property": ["r²SCAN single point, 2 runs (50 atoms): 6 s (24 k-points) and 15 s (96 k-points) on 16 vCPUs (AMD EPYC).", "r²SCAN single point with band energies, 3 runs (50 atoms, 24 k-points): from 10 s (bands at 15 k-points) to 21 s (bands at 107 k-points) on 16 vCPUs (AMD EPYC), summing to 42 s.", "r²SCAN+SOC single point with band energies (50 atoms, 24 k-points, with a search for the band edges over many further k-points): 22 s on 16 vCPUs (AMD EPYC).", "Together these used 23 vCPU-minutes."]}}